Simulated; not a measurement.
{"formula": "CaBi2O4", "space_group": "C2/c", "property": "Seebeck coefficient against doping and temperature", "of": {"carriers": "electrons"}, "method": {"name": "Boltzmann equation at a constant relaxation time, on HSE06's bands without spin–orbit coupling", "program": "The DFT code and BoltzTraP2 26.3.1", "known_error": "In our only tests with gaps over 1 eV in r²SCAN, on three oxides and TiCoSb, whose gaps reach 2.2 eV, it fell short of all 14 measured coefficients, typically by a third. Those tests were with spin–orbit coupling. Our tests had bands that were fitted to HSE06's levels at fewer k-points. Our checks add no k-points between the lines that a note describes, so a value can occasionally be off by several times what they show, above all where many bands cross near an edge, as in a supercell."}, "notes": ["Each mass is that of one parabolic band with as many electrons and the same conductivity or Seebeck coefficient.", "The values without an axis are for grains of all orientations side by side. In so low a symmetry the axes are the conductivity's principal ones, which are found anew at each doping and temperature.", "While one sign of carrier conducts, the coefficient depends on how the relaxation time changes with energy, and not on its length. The second set of values has scattering in proportion to the density of states, which in doped crystals missed measurements by more, nearly always falling short, and sometimes had the wrong sign.", "Doping only moves the Fermi level in the static crystal's bands, which is crude at 10²¹ per cm³. Phonon drag and polarons are left out, and whether the crystal can be so doped or so heated isn't calculated.", "The remaining notes are on the crystal's structure and ground state.", "With spin–orbit coupling a gap in r²SCAN is usually too narrow, so it needn't be nearer the real one than the gap without."], "caution": "Some of these results are doubtful; see the notes after them.", "values": {"net_doping_per_cm3": [1e+18, 1e+19, 1e+20, 1e+21], "seebeck_coefficient_microvolt_per_K": {"300 K": [-505, -311, -151, -54], "600 K": [-632, -435, -248, -88], "900 K": [-687, -489, -295, -111]}, "seebeck_coefficient_with_scattering_by_density_of_states_microvolt_per_K": {"300 K": [-430, -235, -65, -43], "600 K": [-540, -343, -160, -63], "900 K": [-611, -414, -224, -77]}, "seebeck_coefficient_by_axis_microvolt_per_K": {"best conducting": {"300 K": [-491, -296, -131, -46], "600 K": [-614, -417, -232, -95], "900 K": [-679, -481, -289, -122]}, "second": {"300 K": [-517, -323, -160, -58], "600 K": [-637, -440, -251, -80], "900 K": [-688, -490, -294, -101]}, "third": {"300 K": [-537, -346, -197, -61], "600 K": [-671, -473, -281, -90], "900 K": [-706, -508, -310, -106]}}, "conductivity_over_relaxation_time_1e18_per_ohm_m_s": {"300 K": [0.03, 0.3, 2.6, 18], "600 K": [0.023, 0.23, 2.1, 17], "900 K": [0.019, 0.19, 1.8, 15]}, "conductivity_over_relaxation_time_by_axis_1e18_per_ohm_m_s": {"best conducting": {"300 K": [0.049, 0.48, 3.8, 22], "600 K": [0.032, 0.31, 2.9, 20], "900 K": [0.025, 0.24, 2.3, 19]}, "second": {"300 K": [0.032, 0.31, 2.9, 20], "600 K": [0.026, 0.26, 2.5, 19], "900 K": [0.022, 0.22, 2.1, 16]}, "third": {"300 K": [0.01, 0.1, 1.0, 12], "600 K": [0.011, 0.11, 1.1, 11], "900 K": [0.01, 0.1, 1.0, 9.1]}}, "fermi_level_above_the_conduction_band_bottom_eV": {"300 K": [-0.08, -0.02, 0.06, 0.2], "600 K": [-0.24, -0.12, 0.01, 0.19], "900 K": [-0.43, -0.25, -0.06, 0.17]}, "conductivity_mass_in_electron_masses": {"300 K": [0.93, 0.95, 1.1, 1.6], "600 K": [1.2, 1.2, 1.3, 1.7], "900 K": [1.5, 1.5, 1.6, 1.9]}, "seebeck_mass_in_electron_masses": {"300 K": [1.1, 1.1, 1.3, 1.8], "600 K": [1.5, 1.5, 1.5, 1.6], "900 K": [1.5, 1.5, 1.5, 1.4]}, "highest_power_factor_over_relaxation_time_1e10_W_per_m_K2_s": {"300 K": 7.6, "600 K": 17, "900 K": 22}, "doping_at_that_power_factor_per_cm3": {"300 K": 4e+20, "600 K": 4e+20, "900 K": 4e+20}, "seebeck_coefficient_at_that_power_factor_microvolt_per_K": {"300 K": -94, "600 K": -151, "900 K": -174}, "with_a_coefficient_of_at_least_100_microvolt_per_K": {"highest_power_factor_over_relaxation_time_1e10_W_per_m_K2_s": {"300 K": 7.5}, "doping_at_that_power_factor_per_cm3": {"300 K": 3e+20}, "seebeck_coefficient_at_that_power_factor_microvolt_per_K": {"300 K": -101}}, "gap_of_these_bands_eV": 3.67}, "structure": {"cell": {"a": 16.814, "b": 11.64, "c": 12.342, "beta": 125.02}, "sites": [["Ca", "8f", 0.0469, 0.1007, 0.4188], ["Ca", "8f", 0.2066, 0.2129, 0.3365], ["Bi", "8f", 0.0624, 0.4065, 0.4395], ["Bi", "8f", 0.0844, 0.26, 0.9888], ["Bi", "8f", 0.1472, 0.0976, 0.7683], ["Bi", "8f", 0.1911, 0.4618, 0.7844], ["O", "8f", 0.004, 0.1069, 0.9242], ["O", "8f", 0.0597, 0.3657, 0.6054], ["O", "8f", 0.0644, 0.2834, 0.1392], ["O", "8f", 0.1019, 0.062, 0.2844], ["O", "8f", 0.1452, 0.2722, 0.4532], ["O", "8f", 0.1873, 0.0826, 0.6356], ["O", "8f", 0.2002, 0.4899, 0.6216], ["O", "8f", 0.2239, 0.1844, 0.1595]], "relaxed_in": "r²SCAN", "starting_structure": "a calculated one from the Materials Project"}, "ground_state": {"method": "r²SCAN", "program": "dft", "energy_above_hull_meV_per_atom": 0, "magnetic_order": "none"}, "notes_on_the_results": {"notes": ["HSE06's levels were calculated at every k-point. A rough fit to them, from r²SCAN's bands, served only to choose the first of those k-points.", "The bands have a gap of 3.67 eV, against a gap of 3.03 eV in r²SCAN.", "Within 0.3 eV of their bottom, the conduction bands have minima at the zone-boundary point k = (1, 0, 0) (one valley) and at the zone-boundary point k = (1, 0, 0) (one valley, 0.09 eV higher). Here k is in the reciprocal axes of the conventional cell. Valleys with a barrier of under 15 meV between them count as one. Where two bands cross, the interpolation can make the crossing look like a valley.", "These bands leave out spin–orbit coupling, which in so large a cell could need more than the 108 GiB of memory that we gave a run. It would change the coefficient wherever it splits or moves a band's edge. In the DFT code's r²SCAN, the bands have a gap of 2.91 eV with it, and a gap of 3.03 eV without.", "The sums count the calculated bands' states within 1.2 eV of the band edges, with BoltzTraP2's limit on the Fermi function's argument (fd._FD_XMAX) set to 60. For the second set, our script finds the mean squared velocity at each energy in bins of 0.005 meV, on up to eight randomly shifted k-meshes.", "BoltzTraP2 interpolated the bands from 279 k-points that symmetry leaves distinct, and misses further points near the edges by about 1 meV. The crystal's lattice planes lie up to 10.1 Å apart, so each k-point near a band edge was put on a line of 12 across the zone, at right angles to those planes. As a check, the sums were repeated with lines of half as many, and with a Fourier series that is smoother from one line to the next, each time with other random shifts. That changes the given tables of Seebeck coefficients and conductivities by 5% or less, with a coefficient's size taken as at least 86 μV/K and at most 500.", "The highest power factor is sought among the dopings of 10¹⁷ to 10²¹ per cm³ that give the coefficient the carriers' own sign, and leave the Fermi level within 0.5 eV of the gap. At 300 K its coefficient is under 100 μV/K in size, so the carriers' own conduction of heat would leave a poor thermoelectric.", "The remaining notes are on the crystal's structure and ground state.", "Learned potentials relaxed some other structures of this formula and put them higher, and DFT didn't calculate them, so one may still be lower.", "The ground state's band edges weren't searched for again with spin–orbit coupling, so its gap with that may be too wide.", "Without spin–orbit coupling, a wide gap in r²SCAN of an oxide of Bi is typically within about 10% of the measured edge of absorption."]}, "run_times": {"this_property": ["r²SCAN single point with band energies, 5 runs (56 atoms, 12 k-points): from 18 s (bands at 3 k-points) to 53 s (bands at 47 k-points) on 16 vCPUs (AMD EPYC), summing to 2.9 min.", "Gaussian-process model of a hybrid's correction to the bands, 3 runs: 1 to 2 s each on 4 vCPUs (Intel Xeon), summing to 4 s.", "HSE06 single point with band energies, 5 runs (56 atoms, 4 k-points, bands at 6 k-points, light settings): 43 to 54 s each on 32 vCPUs (AMD EPYC), summing to 4.0 min.", "HSE06 single point with band energies, 10 runs (56 atoms, 4 k-points, light settings): from 3.7 min (bands at 30 k-points) to 10 min (bands at 29 k-points) on 32 vCPUs (Intel Xeon), summing to 75 min.", "BoltzTraP2, band interpolation and Boltzmann transport, 3 runs (56 atoms, 34 bands): from 23 s (168 irreducible k-points) to 25 s (279 irreducible k-points) on 4 vCPUs (AMD EPYC), summing to 72 s.", "BoltzTraP2, band interpolation and search for valleys (56 atoms, 34 bands, 89 irreducible k-points): 4 s on 4 vCPUs (AMD EPYC).", "Together these used 43 vCPU-hours."]}}